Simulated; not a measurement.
{"material": "amorphous Zn₅₁Sn₂₈Ga₂₁ oxide", "nominal_atomic_percent": {"Ga": 8.81, "O": 58.07, "Sn": 11.74, "Zn": 21.38}, "how_its_cells_were_made": "The learned potential PET-MAD-S 1.6 cooled 6 melts of about 99 atoms (starting temperature 3200 to 3900 K) at 71 to 85 K/ps, with its pressure corrected to DFT's, to 45% of their starting temperature, and then to 300 K in a few ps. VASP, in r²SCAN+rVV10 without spin, then relaxed each glass's atoms and volume at 0 K. Springs kept the hot anions from pairing. So fast a quench leaves more disorder than a real glass has, and the composition may really crystallise or unmix.", "cells": 6, "density": {"method": "The volume that VASP's r²SCAN+rVV10 gave after the learned potential's quench.", "known_error": "It was 4% from the measured density (root mean square) in 45 oxide glasses and dense films.", "g_per_cm3": 5.91}, "thermal_conductivity": {"method": "Calculated by the harmonic theory of Allen and Feldman, in r²SCAN+rVV10 without spin, by our plane-wave PAW DFT code. That relaxed each cell's atoms again at its volume, to 0.003 eV/Å, and found its force constants by perturbation theory, at 500 eV and Γ. They were interpolated to 4×4×4 wavevectors, with the long-ranged forces of the Born charges. A mode's diffusivity sums its couplings to the others by the heat flux, and we gave that sum's delta function a Gaussian's standard deviation of 1 meV, which is four spacings of the lower half of the modes. The modes have Bose–Einstein statistics, and the structure is frozen at every temperature. Anharmonicity, the long free paths of sound waves, any electrons' heat and a film's interfaces are left out.", "known_error": "It usually reads low, and it failed its check on films. For about 55 bulk oxide glasses at room temperature, it gave a median 0.8 of the measured value, and 0.65 to 1.1 for eight in ten. About a quarter of those were measured as diffusivities, which we multiplied by our own heat capacities. For 19 oxide and nitride films the median was 0.8 too, but that range was 0.5 to 1.6, and it predicted the changes between one laboratory's films no better than assuming none. In–Zn and In–Ga–Zn oxides read 0.45 to 0.75, and no oxide of Hf or Zr could be checked. Other temperatures are nearly unchecked, and the cold values can be much lower still, as Si₃N₄'s was at 100 K.", "numerical_tests": "In tests on three to fourteen oxide cells each, other k-points, a higher cutoff or HSE06 moved the value at 300 K by under 2%. Twice the atoms moved Al₂O₃'s by 2%, and SiO₂'s by −1 ± 8%. VASP's force constants, with our own sum, agreed within 3% in two cells.", "at_300_k_w_per_m_k": 0.816, "its_standard_error_over_the_cells": 0.02, "by_cell_at_300_k_w_per_m_k": {"1": 0.847, "2": 0.787, "3": 0.858, "4": 0.755, "5": 0.86, "6": 0.788}, "thermal_diffusivity_at_300_k_mm2_per_s": 0.31, "by_temperature_w_per_m_k": {"100 K": 0.461, "150 K": 0.606, "200 K": 0.703, "250 K": 0.77, "300 K": 0.816, "400 K": 0.872, "500 K": 0.903, "600 K": 0.921}}, "minimum_thermal_conductivity": {"method": "Cahill and Pohl's formula, for comparison, with the speeds of sound from Voigt's averages of VASP's r²SCAN+rVV10 elastic constants. For those a learned potential proposed how the ions follow a strain.", "known_error": "For about 75 oxides and nitrides, the value at 300 K was a median 1.0 times the measured one, and 0.7 to 1.6 for eight in ten. Such cells' Young's moduli average about a fifth under the measured ones, so the speeds are probably a tenth low.", "longitudinal_and_transverse_speeds_km_per_s": [5.23, 2.69], "at_300_k_w_per_m_k": 0.98, "at_high_temperature_w_per_m_k": 1.1}, "thermodynamics": {"method": "Our harmonic sums over the same r²SCAN+rVV10 modes of our DFT code, at constant volume.", "known_error": "They weren't checked against measurements. They leave out anharmonicity, expansion, the glass transition and the configurational entropy.", "heat_capacity_j_per_g_k": {"100 K": 0.199, "150 K": 0.289, "200 K": 0.358, "250 K": 0.409, "300 K": 0.446, "400 K": 0.492, "500 K": 0.519, "600 K": 0.534}, "vibrational_entropy_at_300_k_j_per_k_and_mole_of_atoms": 21.3, "zero_point_energy_mev_per_atom": 64.1}, "vibrations": {"method": "Our sums over the same harmonic r²SCAN+rVV10 modes and Allen–Feldman diffusivities of our DFT code, with the cells pooled. A participation ratio is 1 where all atoms share a mode's energy equally.", "known_error": "They weren't checked against measurements. In four cells of various glasses, VASP's wavenumbers agreed within about 5 cm⁻¹ (root mean square). So small a cell describes the lowest band poorly, and overstates a localised mode's participation ratio.", "columns": ["per cent of the modes", "their mean diffusivity in mm²/s", "per cent of the conductivity at 300 K", "their mean participation ratio at Γ", "per cent of the infrared intensity at Γ, by the Born charges of every cell"], "by_wavenumber_per_cm": {"0 to 50": [1.5, 0.916, 5.8, 0.16, 0.2], "50 to 100": [8.9, 0.458, 16.8, 0.28, 1.1], "100 to 150": [12.2, 0.394, 19.4, 0.33, 2.2], "150 to 200": [10.1, 0.372, 14.7, 0.38, 3.6], "200 to 250": [8.7, 0.321, 10.6, 0.39, 5.2], "250 to 300": [7.8, 0.247, 7.0, 0.39, 6.7], "300 to 350": [6.5, 0.2, 4.4, 0.32, 10.5], "350 to 400": [5.6, 0.206, 3.7, 0.25, 11.4], "400 to 450": [5.5, 0.208, 3.4, 0.23, 14.6], "450 to 500": [6.0, 0.227, 3.7, 0.25, 12.1], "500 to 550": [6.1, 0.228, 3.5, 0.25, 11.4], "550 to 600": [5.8, 0.212, 2.8, 0.22, 7.7], "600 to 650": [5.3, 0.193, 2.1, 0.19, 5.2], "650 to 700": [4.4, 0.144, 1.2, 0.14, 3.5], "700 to 750": [3.4, 0.099, 0.6, 0.1, 2.6], "750 to 800": [1.8, 0.044, 0.1, 0.05, 1.7], "800 to 850": [0.3, 0.01, 0.0, 0.02, 0.3]}}, "dielectric_response": {"method": "Perturbation theory in r²SCAN+rVV10 by our DFT code, on a shifted 2×2×2 mesh, with the ions' part from the harmonic modes at Γ. One soft mode can dominate that part in a cell, so these are medians over every cell.", "known_error": "These weren't themselves checked against measurements. In 356 oxide cells both constants were a median 2% above those of a method in VASP, whose static constant erred by about 25% against measured oxides. That one was 1.6 to 1.8 times too high for five of nine films with much La or Zr, and only 0.4 to 0.6 of the four highest measured constants, those of Nb₂O₅, SrTa₂O₆, LaLuO₃ and a bismuth borate.", "electronic_dielectric_constant": 4.09, "static_dielectric_constant": 13.9, "mean_born_charges_e": {"Ga": 2.96, "O": -2.04, "Sn": 3.98, "Zn": 2.16}}, "run_times": ["r²SCAN+rVV10 relaxation, perturbation theory with a field and Allen–Feldman sums in our DFT code, 6 runs (98 to 100 atoms): 483 to 774 s each on 16 vCPUs (AMD EPYC)."]}